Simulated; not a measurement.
{"formula": "FeNi4Pt", "space_group": "C2/m", "property": "band gap", "method": {"name": "HSE06, without phonons or spin–orbit coupling", "program": "dft", "known_error": "In our tests HSE06 closed several narrow gaps, of up to 0.3 eV, and an optical one of 0.75 eV. A zero can also be false where the real crystal has a lower symmetry."}, "notes": ["The remaining notes are on the crystal's structure and ground state.", "r²SCAN puts the magnetic metals Cr, Fe and Co too low in energy beside many of their compounds, so one that has been made can seem unstable, most of all where that element is among its competing phases.", "r²SCAN can give a metal moments that are too large, or that the real one lacks, and can choose the wrong order."], "structure": {"cell": {"a": 8.003, "b": 3.597, "c": 5.117, "beta": 108.5}, "sites": [["Fe", "2a", 0, 0, 0], ["Ni", "4i", 0.3289, 0, 0.1591], ["Ni", "4i", 0.3355, 0, 0.6774], ["Pt", "2c", 0, 0, 0.5]], "relaxed_in": "r²SCAN", "starting_structure": "a calculated one from the Alexandria database"}, "values": {"band_gap_eV": 0.0}, "ground_state": {"method": "r²SCAN", "program": "dft", "energy_above_hull_meV_per_atom": 19, "band_gap_eV": 0.0, "band_gap_with_spin_orbit_eV": 0.0, "magnetic_order": "ferromagnetic"}, "notes_on_the_results": {"notes": ["Neither spin has a gap at the Fermi level in HSE06.", "The remaining notes are on the crystal's structure and ground state.", "The crystal's relaxation began in space group Immm with 6 atoms in the primitive cell, and didn't keep that symmetry."]}, "run_times": {"this_property": ["HSE06 single point with band energies (6 atoms, 240 k-points, bands at 9 k-points, spin-polarised): 67 s on 16 vCPUs (Intel Xeon).", "HSE06 single point (6 atoms, 240 k-points, spin-polarised): 95 s on 16 vCPUs (Intel Xeon).", "Together these used 43 vCPU-minutes."]}}